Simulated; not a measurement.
{"material": "amorphous Al₃₅Si₃₅K₂₅Sr₅ oxide", "nominal_atomic_percent": {"Al": 14.58, "K": 10.42, "O": 58.33, "Si": 14.58, "Sr": 2.08}, "how_its_cells_were_made": "The learned potential PET-MAD-S 1.6 cooled 6 melts of about 97 atoms (starting temperature 3800 to 4400 K) at 83 to 97 K/ps, with its pressure corrected to DFT's, to 45% of their starting temperature, and then to 300 K in a few ps. VASP, in r²SCAN+rVV10 without spin, then relaxed each glass's atoms and volume at 0 K. Springs kept the hot anions from pairing. So fast a quench leaves more disorder than a real glass has, and the composition may really crystallise or unmix.", "cell": "Number 2 of 6. One cell's values scatter about the glass's.", "atoms_in_the_cell": {"Al": 14, "K": 10, "O": 56, "Si": 14, "Sr": 2}, "structure": {"method": "A learned potential's quench, last relaxed in r²SCAN+rVV10 by our DFT code.", "cubic_cell_side_angstrom": 11.478, "positions_angstrom": {"Al": [[4.91, 2.2, 5.66], [3.42, 5.93, 8.65], [2.8, 10.3, 8.55], [4.13, 1.55, 1.35], [10.26, 5.64, 4.61], [1.71, 3.95, 9.16], [9.44, 1.28, 0.21], [1.41, 10.09, 2.92], [7.13, 7.66, 9.9], [4.54, 3.41, 10.54], [0.84, 6.29, 6.93], [7.66, 4.84, 9.94], [5.4, 0.39, 10.63], [10.81, 3.64, 6.76]], "K": [[6.04, 10.16, 7.15], [1.16, 0.45, 6.06], [9.17, 9.41, 5.12], [10.64, 9.57, 9.83], [6.31, 9.49, 2.33], [2.26, 4.04, 4.22], [8.86, 5.59, 1.66], [3.02, 6.07, 0.92], [4.2, 7.36, 4.89], [7.38, 2.19, 7.76]], "O": [[11.29, 10.69, 3.36], [4.32, 2.75, 7.22], [1.85, 5.3, 7.99], [3.12, 7.25, 9.71], [5.83, 1.59, 0.52], [3.65, 3.02, 0.48], [5.59, 3.43, 4.56], [10.96, 5.33, 6.26], [0.21, 7.65, 7.77], [8.62, 10.99, 2.82], [6.15, 1.0, 5.74], [10.57, 1.94, 10.51], [9.22, 4.06, 9.84], [9.82, 1.4, 3.96], [6.79, 5.86, 6.03], [11.43, 6.51, 3.66], [1.91, 10.56, 10.08], [1.76, 8.37, 3.25], [7.98, 9.17, 9.93], [1.8, 6.66, 5.48], [4.71, 1.86, 9.63], [6.73, 0.14, 9.41], [4.28, 9.55, 9.16], [7.93, 6.34, 10.7], [9.31, 3.0, 6.06], [8.83, 11.31, 11.03], [6.86, 7.41, 8.18], [8.9, 6.68, 4.63], [6.69, 8.14, 4.6], [3.74, 0.19, 0.1], [3.47, 4.53, 9.73], [3.49, 8.97, 0.14], [1.62, 10.53, 1.22], [2.63, 10.87, 3.9], [6.77, 4.79, 8.45], [10.0, 4.1, 3.76], [5.56, 7.67, 10.68], [4.64, 6.14, 7.48], [0.56, 4.06, 10.57], [3.38, 1.7, 4.92], [6.34, 3.87, 10.92], [3.48, 0.28, 7.86], [10.57, 0.94, 1.5], [0.21, 8.66, 5.35], [4.8, 0.73, 2.83], [2.23, 2.31, 8.92], [10.78, 10.18, 7.28], [6.36, 3.56, 2.13], [2.57, 1.59, 2.36], [0.18, 2.81, 5.41], [6.81, 5.65, 3.49], [6.23, 10.51, 0.01], [11.33, 3.39, 8.36], [4.25, 5.18, 3.0], [8.31, 2.52, 0.74], [1.91, 9.57, 7.26]], "Si": [[10.68, 3.41, 9.88], [6.27, 6.06, 7.55], [2.68, 10.37, 0.03], [4.19, 8.35, 10.25], [10.19, 2.77, 4.67], [10.08, 0.15, 2.85], [0.95, 7.56, 4.38], [3.66, 1.79, 8.32], [6.76, 2.9, 0.73], [0.37, 9.07, 6.97], [7.28, 6.67, 4.71], [7.5, 10.6, 10.47], [3.33, 0.8, 3.59], [5.63, 4.51, 3.35]], "Sr": [[7.12, 1.36, 3.68], [1.26, 1.68, 0.28]]}}, "density": {"method": "The volume that VASP's r²SCAN+rVV10 gave after the learned potential's quench.", "known_error": "It was 4% from the measured density (root mean square) in 45 oxide glasses and dense films.", "g_per_cm3": 2.45}, "thermal_conductivity": {"method": "Calculated by the harmonic theory of Allen and Feldman, in r²SCAN+rVV10 without spin, by our plane-wave PAW DFT code. That relaxed the cell's atoms again at its volume, to 0.003 eV/Å, and found its force constants by perturbation theory, at 500 eV and Γ. They were interpolated to 4×4×4 wavevectors, with the long-ranged forces of the Born charges. A mode's diffusivity sums its couplings to the others by the heat flux, and we gave that sum's delta function a Gaussian's standard deviation of 1.3 meV, which is four spacings of the lower half of the modes. The modes have Bose–Einstein statistics, and the structure is frozen at every temperature. Anharmonicity, the long free paths of sound waves, any electrons' heat and a film's interfaces are left out.", "known_error": "It usually reads low, and it failed its check on films. For about 55 bulk oxide glasses at room temperature, it gave a median 0.8 of the measured value, and 0.65 to 1.1 for eight in ten. About a quarter of those were measured as diffusivities, which we multiplied by our own heat capacities. For 19 oxide and nitride films the median was 0.8 too, but that range was 0.5 to 1.6, and it predicted the changes between one laboratory's films no better than assuming none. In–Zn and In–Ga–Zn oxides read 0.45 to 0.75, and no oxide of Hf or Zr could be checked. Other temperatures are nearly unchecked, and the cold values can be much lower still, as Si₃N₄'s was at 100 K.", "at_300_k_w_per_m_k": 0.67, "along_x_y_and_z_at_300_k_w_per_m_k": [0.671, 0.697, 0.643], "by_temperature_w_per_m_k": {"100 K": 0.365, "150 K": 0.485, "200 K": 0.568, "250 K": 0.627, "300 K": 0.67, "400 K": 0.729, "500 K": 0.764, "600 K": 0.787}}, "dielectric_response": {"method": "Perturbation theory in r²SCAN+rVV10 by our DFT code, on a shifted 2×2×2 mesh, with the ions' part from the harmonic modes at Γ. One soft mode can dominate that part in a cell.", "known_error": "These weren't themselves checked against measurements. In 356 oxide cells both constants were a median 2% above those of a method in VASP, whose static constant erred by about 25% against measured oxides. That one was 1.6 to 1.8 times too high for five of nine films with much La or Zr, and only 0.4 to 0.6 of the four highest measured constants, those of Nb₂O₅, SrTa₂O₆, LaLuO₃ and a bismuth borate.", "electronic_dielectric_constant": 2.26, "static_dielectric_constant": 7.08, "mean_born_charges_e": {"Al": 2.55, "K": 1.17, "O": -1.65, "Si": 2.88, "Sr": 2.34}}, "run_times": ["r²SCAN+rVV10 relaxation, perturbation theory with a field and Allen–Feldman sums in our DFT code (96 atoms): 436 s on 16 vCPUs (AMD EPYC)."]}